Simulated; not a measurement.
{"formula": "Sn2O(CN2)", "space_group": "Pccn", "property": "point defect", "of": {"defect": "interstitial N"}, "method": {"name": "HSE06 supercell at one k-point, with the atoms held where r²SCAN left them after a search in PBEsol, and corrected for its size", "program": "VASP 6.6.1, with our DFT code for the band gap and the permittivities, and pydefect 0.10.1 for the correction"}, "notes": ["Charges from −1 to −3 were calculated, in a supercell of 96 atoms whose images lie 11.1 Å apart. There, at one mean-value k-point, away from Γ, VASP relaxed twelve defect structures with PBEsol, and then, with r²SCAN, the best at each charge that the defect held. A relaxation stops, often at its first step in the second functional, once it is predicted to gain under 4 meV more in the first or 8 meV in the second, and that gain is counted. One that runs out of steps may have up to 50 meV left. The size correction (after Kumagai and Oba) uses a static permittivity of 12 to 69 by axis.", "VASP then ran HSE06 on four of the defect's structures and on the perfect cell, with the atoms held. Those are the states that were stable in r²SCAN or might become so, and the hybrid hasn't tested any other charge. The valence-band top is the perfect cell's highest level, moved by r²SCAN's step from its k-point to the true top, and the gap of 2.0 eV is HSE06's by our DFT code. These values leave out spin–orbit coupling, which hardly changes the ground state's gap.", "Only its likeliest places were calculated, so a lower one may have been missed. Only the nearest neighbours are listed, so longer bonds may be left out.", "The remaining notes are on the crystal's structure and ground state.", "The gap in r²SCAN is typically 20 to 30% too narrow, by our tests."], "structure": {"cell": {"a": 5.46, "b": 13.506, "c": 5.561}, "sites": [["Sn", "8e", 0.0476, 0.1505, 0.4651], ["C", "4a", 0, 0, 0], ["O", "4c", 0.25, 0.25, 0.2504], ["N", "8e", 0.1231, 0.0665, 0.0874]], "relaxed_in": "r²SCAN", "starting_structure": "a calculated one from the Materials Cloud three-dimensional crystals database, as copied in the data set Massive Atomic Diversity"}, "values": {"host_band_gap_eV": 2.0, "stable_charges": null, "transition_levels": [{"charges": "0/-1", "above_valence_band_eV": null, "below_conduction_band_eV": null}, {"charges": "-1/-3", "above_valence_band_eV": null, "below_conduction_band_eV": null}]}, "ground_state": {"method": "r²SCAN", "program": "our DFT code", "energy_above_hull_meV_per_atom": 78, "magnetic_order": "none"}, "notes_on_the_results": {"notes": ["The study in r²SCAN has these doubts. A separate search, for the crystal's doping limits, found this defect lower, with a formation energy at the valence-band top of 2.41 eV at a charge of +1. So which charges are stable isn't settled, nor is any level or energy that this undercuts. No charge more positive than −1 was calculated. The defect may rearrange again to take more carriers, so which of those are stable isn't known. The hybrid ran only on its structures, so a level beside a charge of +1, 0 and −1 isn't settled here either.", "As the Fermi level rises through the gap, the defect's charge seems to go from 0 to −1, then −3. (0/−1) isn't settled: at a charge of 0, its hole might trap itself in so polar a crystal, and no distortion that would trap it was calculated. (−1/−3) isn't settled, and came out 0.99 eV above the valence-band top and 1.01 eV below the conduction-band bottom. It takes more than one electron at once (negative U), and there the charge −2 lies 0.29 eV higher. It isn't known whether the defect can turn positive.", "Counting from the valence-band top, the study from r²SCAN's energies, in the same gap, has (0/−1) not settled; (−1/−3) at 0.94 eV. Not all of that study's levels are settled.", "At a charge of −3, it has 4 Sn at 2.19 Å. At a charge of −1, it has 3 Sn at 2.01 to 2.38 Å."], "on_the_method": {"known_error": "This sort of defect wasn't checked systematically, but donors' levels deeper than 0.1 eV were 0.3 eV from measured ones on average, and anion vacancies' 0.5 eV."}}, "run_times": {"this_property": ["Our DFT code, r²SCAN single point (24 atoms, 24 k-points): 17 s on 4 vCPUs (AMD EPYC).", "Our DFT code, HSE06 single point with band energies (24 atoms, 24 k-points, bands at 3 k-points): 3.6 min on 16 vCPUs (AMD EPYC).", "Our DFT code, r²SCAN single point with band energies (24 atoms, 64 k-points, bands at 4 k-points): 27 s on 4 vCPUs (AMD EPYC).", "Our DFT code, r²SCAN DFPT Γ-point phonons, permittivity and Born charges with their ground state (24 atoms, 40 k-points, further k-points of its own for the field's response): 1.8 min on 16 vCPUs (AMD EPYC).", "Our DFT code, r²SCAN DFPT Γ-point phonons with their ground state (24 atoms, 168 k-points): 3.5 min on 16 vCPUs (AMD EPYC).", "pydefect, finite-size charge corrections, 24 runs: 2 to 5 s each on 4 vCPUs, summing to 66 s.", "Its runs, timed or not, include those on the perfect crystal, and the semilocal search for the defect's structures."]}}